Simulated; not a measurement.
{"formula": "YZr3Ir2", "space_group": "Pmc2_1", "property": "plasma frequency and Fermi velocity", "method": {"name": "r²SCAN", "program": "The DFT code and BoltzTraP2 26.3.1", "known_error": "In our tests on 28 metals, its plasma frequencies missed the measured ones by 13% in the median and were mostly too high, most of all in the magnets Fe and FeSn, at 1.7 and 2.6 times the measured."}, "notes": ["BoltzTraP2 interpolated the bands from 948 irreducible k-points. The sums over the Fermi surface are at 300 K, without spin–orbit coupling. The plasma frequency is Drude's, unscreened. All electrons are taken to have one mean free path λ, which isn't calculated. Correlations that make electrons heavier are left out."], "values": {"plasma_frequency_eV": 2.61, "rms_fermi_velocity_1e5_m_per_s": 2.56, "resistivity_times_mean_free_path_1e-16_ohm_m2": 20.4, "lowest_plasma_frequency_eV": 2.35, "highest_plasma_frequency_eV": 3.01, "resistivity_times_mean_free_path_along_best_axis_1e-16_ohm_m2": 14.8, "resistivity_times_mean_free_path_along_worst_axis_1e-16_ohm_m2": 25.7}, "structure": {"cell": {"a": 4.561, "b": 8.225, "c": 6.841}, "sites": [["Y", "2a", 0, 0.0722, 0], ["Zr", "2a", 0, 0.3373, 0.363], ["Zr", "2b", 0.5, 0.1741, 0.6559], ["Zr", "2b", 0.5, 0.4238, 0.019], ["Ir", "2a", 0, 0.3421, 0.753], ["Ir", "2b", 0.5, 0.172, 0.2661]], "relaxed_in": "r²SCAN", "starting_structure": "a calculated one from the Alexandria database"}, "ground_state": {"method": "r²SCAN", "program": "dft", "energy_above_hull_meV_per_atom": 19, "magnetic_order": "none"}, "notes_on_the_results": {"notes": ["The plasma frequency is 3.01 eV along a, 2.42 along b and 2.35 along c, with a root mean square of 2.61. On their own k-mesh, these sums have 0.85 states per eV and atom at the Fermi level.", "The resistivity times λ is 14.8 × 10⁻¹⁶ Ω m² along a, 24.9 along c and 25.7 along b, with a harmonic mean of 20.4."]}, "run_times": {"this_property": ["r²SCAN single point with band energies, 7 runs (12 atoms, 200 k-points): from 20 s (bands at 150 k-points) to 62 s (bands at 948 k-points) on 16 vCPUs, summing to 4.4 min.", "BoltzTraP2, band interpolation and Boltzmann transport, 4 runs (12 atoms, 8 bands): from 5 s (60 irreducible k-points) to 11 s (948 irreducible k-points) on 4 vCPUs (AMD EPYC), summing to 27 s.", "Together these used 73 vCPU-minutes."]}}